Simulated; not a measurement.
{"material": "amorphous Si₆₁Al₂₄Ca₁₅ oxynitride with 16% N", "family": "silicate glasses and oxynitrides", "design": {"base": "Si", "second": "Ca", "second_percent": 15, "third": "Al", "third_percent": 24, "fourth": null, "fourth_percent": 0, "nitrogen": 16}, "nominal_atomic_percent": {"Al": 9.22, "Ca": 5.77, "N": 9.85, "O": 51.72, "Si": 23.44}, "method": "One cell of this glass, which learned potentials quenched from the melt and DFT then relaxed. One cell's values scatter about the glass's. Springs kept the hot anions from pairing. So fast a quench leaves more disorder than a real glass has, and the composition may really crystallise or unmix. VASP then calculated the cells in r²SCAN+rVV10 at one k-point, without spin. A learned potential proposes how the ions follow a strain or a field, and directions in which it slides are pinned. That can leave one cell's modulus a fifth too high. The moduli are Voigt's averages, an upper bound. Neighbours are counted within 1.32 times the cation's usual distance to its three nearest anions, and their means are over the cations. The mean bond length averages each kind of bond's median. The formation energy is from the elements' crystals and molecules, with no correction. The electrons' responses are plain r²SCAN's. The spectrum is of independent electrons on a finer mesh, with the empty bands raised by HSE06's shift. Tauc's line is fitted where α is 30,000 to 200,000 per cm, and no gap is given where it ends well below the cells' lowest transitions. The index is at 633 nm, from ε∞ in a finite field, with that spectrum's dispersion.", "check_against_measurements": {"summary": "Against measurements on dense films and bulk glasses of oxides and oxynitrides, this method's mean error, and its root-mean-square error in a change, were: density 1% low and 5% (45 cases); Young's modulus 18% low and 21% (29 cases); index 1% high and 3% (34 cases); dielectric constant κ 3% low and 37% (76 cases); Tauc gap 13% low and 23% (31 cases, and 1 with no value). Over amorphous materials of all sorts, they were 1% high and 2% for 50 bond lengths, and 1% high and 13% for 53 coordination numbers. No formation energy or thermal conductivity was compared.", "properties": {"density": {"bar": "met", "least_change_taken_as_resolved": "12%"}, "Young's modulus": {"bar": "missed, with an error in a change of 21% (23% among films), against a bar of 11% and 64% for predicting no change", "least_change_taken_as_resolved": "26%"}, "refractive index": {"bar": "missed, with an error in a change of 4.1% among films, against a bar of 3.5% and 19% for predicting no change", "least_change_taken_as_resolved": "7%"}, "dielectric constant κ": {"bar": "missed, with an error in a change of 37% (45% among films), against a bar of 15% and 90% for predicting no change", "least_change_taken_as_resolved": "57%"}, "Tauc gap": {"bar": "missed, with an error in a change of 23%, against a bar of 9% and 39% for predicting no change", "least_change_taken_as_resolved": "26%"}, "mean bond length": {"bar": "missed, with an error in a change of 2.7% among films, against a bar of 2% and 22% for predicting no change", "least_change_taken_as_resolved": "4%"}, "mean coordination number": {"bar": "missed, with an error in a change of 13% (15% among films), against a bar of 10% and 69% for predicting no change", "least_change_taken_as_resolved": "17%"}}}, "atoms_in_the_cell": {"Al": 10, "Ca": 5, "N": 10, "O": 53, "Si": 24}, "density_g_per_cm3": 2.573, "youngs_modulus_gpa": 94.418, "mean_coordination": 4.231, "mean_bond_length_angstrom": 1.818, "formation_energy_ev_per_atom": -2.721, "static_dielectric_constant": 6.158, "refractive_index": 1.616, "tauc_gap_ev": 5.731, "bulk_modulus_gpa": 67.693, "shear_modulus_gpa": 37.245, "electronic_dielectric_constant": 2.57, "hse06_gap_between_levels_at_gamma_ev": 4.617, "failures": [], "structure_from_the_learned_potential": {"cubic_cell_side_angstrom": 11.135, "positions_angstrom": {"Al": [[2.549, 0.292, 2.079], [9.277, 0.476, 2.268], [10.954, 9.995, 0.664], [5.755, 3.731, 2.956], [0.951, 3.461, 5.998], [7.521, 4.553, 4.707], [9.216, 8.293, 1.658], [7.936, 10.095, 10.833], [0.775, 2.524, 8.24], [3.15, 5.951, 5.952]], "Ca": [[3.053, 9.024, 5.712], [9.361, 5.55, 7.62], [4.348, 3.363, 5.736], [1.553, 0.709, 4.94], [8.449, 1.426, 7.902]], "N": [[3.999, 0.699, 1.038], [8.652, 1.844, 3.315], [0.757, 10.74, 10.429], [2.329, 8.767, 9.019], [9.056, 10.108, 1.249], [6.426, 3.027, 4.579], [1.887, 2.061, 6.803], [9.152, 6.177, 9.912], [6.619, 6.387, 8.551], [3.683, 9.692, 10.789]], "O": [[10.566, 1.146, 1.329], [0.906, 3.151, 0.456], [6.974, 5.069, 3.013], [7.374, 5.541, 6.115], [3.5, 3.216, 0.49], [4.281, 4.491, 3.543], [4.998, 6.583, 2.172], [7.986, 0.74, 5.541], [2.799, 0.426, 8.889], [2.492, 6.928, 7.185], [5.37, 1.997, 10.218], [11.028, 3.824, 7.385], [5.196, 9.476, 4.644], [9.974, 10.68, 3.838], [6.055, 7.91, 6.434], [10.349, 9.567, 8.693], [7.826, 9.381, 4.816], [9.195, 4.188, 4.7], [5.194, 9.695, 2.037], [10.715, 3.453, 2.604], [5.783, 2.744, 1.586], [1.999, 3.023, 9.323], [0.176, 6.03, 0.578], [2.301, 7.631, 0.388], [8.956, 0.109, 9.855], [3.409, 0.003, 6.351], [2.264, 4.522, 5.573], [7.807, 7.314, 1.771], [4.805, 5.532, 6.528], [6.923, 2.882, 8.21], [10.417, 8.246, 2.975], [2.38, 5.834, 2.237], [4.266, 6.938, 9.852], [9.804, 10.252, 6.385], [11.063, 2.436, 4.908], [3.438, 10.991, 3.557], [7.677, 8.474, 10.241], [6.179, 0.513, 3.606], [0.436, 6.858, 9.121], [3.434, 6.862, 4.446], [9.184, 7.68, 7.055], [10.404, 8.271, 0.197], [0.578, 8.442, 6.93], [1.158, 9.618, 4.623], [0.95, 10.138, 2.093], [4.46, 2.155, 7.727], [10.732, 1.23, 8.49], [6.332, 10.713, 11.061], [2.349, 5.212, 10.734], [6.507, 6.059, 10.926], [6.599, 7.303, 4.02], [4.904, 4.365, 9.289], [1.606, 1.657, 2.612]], "Si": [[7.239, 1.595, 4.242], [1.777, 6.154, 0.769], [5.0, 10.538, 3.409], [3.14, 1.131, 7.464], [8.878, 10.538, 5.126], [9.872, 2.972, 3.899], [6.208, 6.336, 6.921], [10.563, 6.823, 10.468], [6.602, 6.631, 2.551], [0.41, 2.369, 1.74], [10.162, 8.874, 7.245], [4.699, 2.157, 0.555], [3.279, 8.107, 10.311], [5.454, 5.841, 9.686], [1.416, 7.694, 8.112], [7.647, 6.89, 9.946], [0.143, 9.499, 3.436], [3.751, 5.979, 3.094], [4.896, 10.454, 0.574], [10.539, 11.021, 9.385], [2.33, 10.316, 9.789], [5.478, 2.868, 8.869], [2.212, 3.613, 10.762], [6.467, 8.523, 5.01]]}}, "structure_relaxed_by_dft": {"cubic_cell_side_angstrom": 11.123, "positions_angstrom": {"Al": [[2.536, 0.281, 2.075], [9.257, 0.476, 2.255], [10.943, 9.989, 0.672], [5.752, 3.719, 2.956], [0.938, 3.46, 5.973], [7.517, 4.552, 4.705], [9.215, 8.271, 1.664], [7.935, 10.084, 10.827], [0.781, 2.543, 8.225], [3.156, 5.939, 5.952]], "Ca": [[3.051, 9.008, 5.702], [9.341, 5.545, 7.613], [4.306, 3.336, 5.722], [1.564, 0.711, 4.927], [8.449, 1.44, 7.902]], "N": [[3.989, 0.693, 1.037], [8.631, 1.84, 3.301], [0.761, 10.744, 10.431], [2.318, 8.762, 9.009], [9.047, 10.086, 1.256], [6.416, 3.028, 4.585], [1.887, 2.065, 6.784], [9.138, 6.176, 9.899], [6.605, 6.37, 8.546], [3.692, 9.685, 10.76]], "O": [[10.558, 1.136, 1.325], [0.911, 3.141, 0.44], [6.962, 5.062, 3.013], [7.38, 5.544, 6.108], [3.502, 3.223, 0.493], [4.272, 4.475, 3.537], [4.982, 6.573, 2.163], [7.981, 0.751, 5.541], [2.777, 0.432, 8.875], [2.504, 6.929, 7.175], [5.354, 1.985, 10.203], [11.009, 3.83, 7.365], [5.188, 9.469, 4.651], [9.968, 10.671, 3.832], [6.05, 7.898, 6.431], [10.368, 9.566, 8.679], [7.82, 9.378, 4.816], [9.186, 4.172, 4.696], [5.186, 9.674, 2.037], [10.697, 3.45, 2.59], [5.785, 2.732, 1.586], [2.015, 3.045, 9.295], [0.173, 6.022, 0.585], [2.302, 7.634, 0.4], [8.959, 0.105, 9.848], [3.412, 11.121, 6.342], [2.252, 4.524, 5.563], [7.802, 7.301, 1.763], [4.806, 5.514, 6.519], [6.915, 2.88, 8.196], [10.414, 8.231, 2.978], [2.367, 5.822, 2.244], [4.249, 6.923, 9.837], [9.799, 10.247, 6.38], [11.052, 2.418, 4.891], [3.423, 10.964, 3.555], [7.665, 8.473, 10.217], [6.164, 0.513, 3.603], [0.446, 6.84, 9.117], [3.439, 6.852, 4.447], [9.151, 7.683, 7.056], [10.4, 8.264, 0.198], [0.567, 8.41, 6.913], [1.152, 9.608, 4.638], [0.962, 10.127, 2.1], [4.45, 2.154, 7.718], [10.734, 1.242, 8.477], [6.337, 10.71, 11.067], [2.353, 5.22, 10.727], [6.492, 6.054, 10.923], [6.581, 7.299, 4.009], [4.891, 4.354, 9.286], [1.613, 1.663, 2.603]], "Si": [[7.224, 1.597, 4.239], [1.773, 6.156, 0.776], [4.989, 10.522, 3.408], [3.133, 1.13, 7.452], [8.876, 10.538, 5.121], [9.856, 2.957, 3.886], [6.205, 6.322, 6.916], [10.55, 6.813, 10.458], [6.59, 6.619, 2.541], [0.411, 2.368, 1.73], [10.15, 8.867, 7.239], [4.693, 2.15, 0.559], [3.275, 8.103, 10.296], [5.441, 5.828, 9.68], [1.415, 7.681, 8.102], [7.634, 6.883, 9.936], [0.146, 9.489, 3.443], [3.745, 5.967, 3.095], [4.894, 10.441, 0.575], [10.544, 11.022, 9.376], [2.325, 10.308, 9.785], [5.466, 2.861, 8.858], [2.22, 3.62, 10.745], [6.461, 8.515, 5.007]]}}, "run_times": ["melt and quench on the learned potential PET-MAD-S 1.6, 6 runs (99 to 104 atoms): 3,558 to 4,304 s each on 4 vCPUs (Intel Xeon).", "r²SCAN+rVV10 relaxation in VASP, 6 runs (99 to 104 atoms): 235 to 474 s each on 16 vCPUs (AMD EPYC, Intel Xeon).", "r²SCAN response to a field in VASP, 4 runs (99 to 104 atoms): 975 to 1,500 s each on 16 vCPUs (AMD EPYC).", "r²SCAN+rVV10 force constants in VASP, 4 runs (99 to 104 atoms): 370 to 482 s each on 16 vCPUs (Intel Xeon).", "r²SCAN+rVV10 elastic constants in VASP, 6 runs (99 to 104 atoms): 640 to 1,042 s each on 16 vCPUs (AMD EPYC, Intel Xeon).", "HSE06 levels in VASP, 4 runs (99 to 104 atoms): 138 to 177 s each on 16 vCPUs (AMD EPYC, Intel Xeon).", "r²SCAN optical spectrum in VASP, 4 runs (99 to 104 atoms): 387 to 557 s each on 16 vCPUs (Intel Xeon).", "r²SCAN response to a field in VASP (again, by damped steps, as the Born charges had missed their sum rule), 2 runs (99 to 102 atoms): 1,573 to 2,002 s each on 16 vCPUs (AMD EPYC)."]}